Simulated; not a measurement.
{"formula": "CsBr", "space_group": "Pm-3m", "property": "relaxed structure and ground state", "method": {"name": "r²SCAN", "program": "VASP 6.6.1", "in_general": "The crystal is relaxed with density functional theory in VASP, a plane-wave PAW code, using r²SCAN, a meta-GGA functional, with spin. DFT starts from a learned potential's guess (PET-MAD or PET-OMat) where that lies near the starting structure, and from the starting structure too where the guess goes far. A few collinear magnetic orders are tried wherever a moment survives, and the relaxation keeps the starting symmetry unless such an order lowers it. All this is at 0 K, for perfectly ordered crystals, without zero-point energy, spin–orbit coupling, a Hubbard U or long-range dispersion forces. VASP gives the energies, forces and stresses, and our own optimiser moves the atoms and the cell, with the stress corrected for the finite cutoff."}, "values": {"volume_Å3_per_atom": 40.38, "density_g_per_cm3": 4.38, "formation_energy_eV_per_atom": -2.028, "cohesive_energy_eV_per_atom": 3.03, "band_gap_eV": 5.18, "least_direct_gap_eV": 5.18, "magnetic_order": "none"}, "structure": {"cell": {"a": 4.322}, "sites": [["Cs", "1a", 0, 0, 0], ["Br", "1b", 0.5, 0.5, 0.5]], "relaxed_in": "r²SCAN", "starting_structure": "a measured one from the Crystallography Open Database", "before_relaxation": {"space_group": "Pm-3m", "cell": {"a": 4.286}, "sites": [["Cs", "1a", 0, 0, 0], ["Br", "1b", 0.5, 0.5, 0.5]]}}, "measured": ["Measured at an unlisted temperature: a = 4.286 Å (Wyckoff, Crystal Structures, volume 1, 1963; COD 9008788). That cell is probably in the old kX units, and so may be 0.2% too short. The relaxed volume is 2.5% larger."], "notes_on_the_results": {"notes": ["Relaxed CsBr: space group Pm-3m, 2 atoms in the primitive cell, 40.38 Å³ per atom, 4.38 g/cm³", "Neighbours: Cs has 8 Br at 3.74 Å [CsBr₈ cube]. Br has 8 Cs at 3.74 Å.", "Formation energy: −2.028 eV per atom, from bcc Cs (space group Im-3m) and solid Br₂ (space group Cmce).", "Magnetism: no moments survive from a start with parallel spins.", "Band gap (r²SCAN): 5.18 eV, direct, at Γ. The valence bands are as high at M, to within 0.01 eV."]}, "run_times": {"this_calculation": ["The learned potential PET-MAD, first guess at the structure, which DFT may not use (2 atoms): 14 s on 4 vCPUs (Intel Xeon).", "VASP, r²SCAN single point (2 atoms, 54 k-points, spin-polarised, light settings): 16 s on 4 vCPUs (AMD EPYC).", "The learned potential PET-OMat, finite-difference Hessian to precondition DFT's relaxation, 2 runs (2 atoms): 6 to 10 s each on 4 vCPUs (AMD EPYC).", "VASP, r²SCAN relaxation, 2 runs (2 atoms, 3 steps): 31 s (54 k-points) and 42 s (256 k-points) on 4 vCPUs (AMD EPYC).", "VASP, r²SCAN single point with band energies (2 atoms, 108 k-points, bands at 60 k-points): 25 s on 4 vCPUs (AMD EPYC).", "Together these used 9.6 vCPU-minutes."]}}